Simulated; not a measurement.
{"formula": "ScSb2", "space_group": "Pnma", "property": "orbital make-up of the electronic states", "method": {"name": "r²SCAN, with Löwdin's projections of the states", "program": "our DFT code", "known_error": "In our tests on 61 crystals, our DFT code and VASP agreed within 0.05 eV on a centre and 1 point on a share nine times in ten, but another choice of orbitals often changes a share by 10 to 60% of itself, and typically moves a centre by 0.1 eV, or by 0.3 for an early metal's d and 0.7 for a metal's p."}, "notes": ["Our DFT code projects the states on free atoms' orbitals, made orthogonal by Löwdin's method, and our own script averages over energy, so counts and shares are approximate.", "A shell's centre is the mean energy of the middle 80% of its filled states, over all its element's atoms, and its marks are the means around their 10% and 90% points. Its count includes its share of the bonds, so a formally empty shell has one too.", "Energies are from the Fermi level, and states are counted down to −17 eV. A shell may have gaps between its marks, so its centre is a mean and needn't be a level. Weight in a distant band can pull a mark far out, and the centre too.", "Densities of states are of both spins, and are converged to about 5%, except beside narrow peaks and in dips. Those at the Fermi level are averaged over about 0.1 eV, so beside a steep edge they take in its tail.", "The rest of the states lies in shells that aren't named, such as most elements' outer s, or in no orbital, as between the atoms. Most metals' empty p shells aren't projected on, so their neighbours' counts and shares take in part of that weight.", "The d shell of Sc is wide enough to take in part of the neighbours' states, so its weight in the filled states and at the Fermi level can be too high.", "These states are calculated without spin–orbit coupling, which would split Sb 5p."], "structure": {"cell": {"a": 7.375, "b": 3.974, "c": 10.102}, "sites": [["Sc", "4c", 0.237, 0.25, 0.1587], ["Sb", "4c", 0.0805, 0.25, 0.8428], ["Sb", "4c", 0.1346, 0.25, 0.4493]], "relaxed_in": "r²SCAN", "starting_structure": "a calculated one from the Alexandria database"}, "values": {"filled_shells": {"Sc 3d": {"electrons_per_atom": 1.9, "centre_eV": -1.78, "lower_mark_eV": -6.5, "upper_mark_eV": -0.3}, "Sb 5s": {"electrons_per_atom": 1.7, "centre_eV": -9.22, "lower_mark_eV": -11.5, "upper_mark_eV": -4.8}, "Sb 5p": {"electrons_per_atom": 3.5, "centre_eV": -2.8, "lower_mark_eV": -6.5, "upper_mark_eV": -0.7}}, "states_at_the_fermi_level_per_eV_per_atom": 0.47, "mean_states_per_eV_per_atom_in_ranges_from_the_fermi_level": {"−1.5 to 0 eV": 0.68, "−0.3 to 0 eV": 0.47, "0 to 0.3 eV": 0.44, "0 to 1.5 eV": 0.33}, "shares_at_the_fermi_level_percent": {"Sb 5p": 53, "Sc 3d": 40, "Sb 5s": 4, "the rest": 4}, "states_at_the_fermi_level_per_eV_per_atom_of_its_element": {"Sc 3d": 0.57, "Sb 5s": 0.027, "Sb 5p": 0.37}}, "ground_state": {"method": "r²SCAN", "program": "our DFT code", "energy_above_hull_meV_per_atom": 88, "magnetic_order": "none"}, "notes_on_the_results": {"notes": ["Within 1.5 eV of the Fermi level the density of states, per eV and atom and averaged over about 0.1 eV, is highest (0.87) at −1.20 eV. Within 1.5 eV of the Fermi level it is lowest (0.19) at +1.05 eV."]}, "run_times": {"this_property": ["Our DFT code, r²SCAN single point with density of states (12 atoms, 180 k-points, 1,071-point k-mesh for the density of states): 32 s on 16 vCPUs (AMD EPYC)."]}}